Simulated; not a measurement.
{"reaction": "SiMe3(NC4H8) + H2O → SiMe3(OH) + pyrrolidine", "what": "Exchange of NC4H8 in trimethyl(pyrrolidino)silane with H2O, in the gas", "ligands": {"Me": "methyl", "NC4H8": "pyrrolidino", "OH": "hydroxo"}, "about": "Each species is calculated as one uncharged molecule in vacuum, in its lowest form found, whatever its form in a real solid, liquid or vapour. Molecules are chosen to fill series, and some have never been made.", "series": ["Exchange of X in SiMe3X with H2O, in the gas", "Exchange of NC4H8 in SiMe3(NC4H8) with a co-reactant, in the gas"], "method": {"program": "The DFT code, in Gaussian basis sets, with all electrons and scalar relativity (X2C).", "structures": "Shapes, conformers and spins were searched with the learned potential OrbMol-v2. The lowest few of each spin were then relaxed in PBE0-D3(BJ), which also gave the harmonic vibrations. That used x2c-TZVPPall on C and H, and the energies' basis on other atoms.", "energies": "Single points on those structures, each with a search for lower electronic states, in x2c-TZVPPall (quadruple zeta from K on) with added diffuse functions, and with no counterpoise correction. Open shells are unrestricted, and so is a singlet where that lowers it. Each species has the spin that is lowest in ωB97M-V, which is the main method. ωB97M(2) is a double hybrid.", "CCSD(T)": "On restricted Hartree–Fock orbitals, in x2c-TZVPPall, plus MP2's change on going to x2c-QZVPPall with added diffuse functions. Hf to Hg instead have cc-pwCVTZ-PP and cc-pwCVQZ-PP, with core potentials. The valence is correlated, with any shells just under it, and the rest is frozen. It isn't extrapolated to a complete basis.", "thermal_terms": "An ideal gas at 1 bar, of rigid rotors with PBE0-D3(BJ)'s unscaled harmonic vibrations. The entropy of modes under about 100 cm⁻¹ is damped by Grimme's formula. Only one conformer counts, so entropies and free energies of floppy molecules are rough. All the methods share these terms, and the spin–orbit shift.", "charges_and_bond_orders": "Intrinsic charges and spin populations come from the DFT code's own form of intrinsic atomic orbitals, and bond orders are Wiberg–Mayer indices in similar orbitals.", "spin_orbit_coupling": "Only degenerate radicals' first-order lowering is counted, from their PBE0 orbitals, or for a free atom from the DFT code's built-in PBE atom."}, "check_against_measurements": "This reaction counts as unchecked, as the check had too few cases like it. On 30 measured exchange enthalpies (nearly all the mean, per ligand, of replacing all of a centre's halides, methyls or hydrides with HF or water), ωB97M-V is off by a mean of 5 kJ/mol (11%), and passes the marks that were set beforehand.", "check_of_the_search": "Of 139 random reactions that were searched again, with 2.5 times the effort and other random starts, 0 of 263 species and 2 of 32 saddles came out over 4 kJ/mol lower. The largest fall in a barrier was 41 kJ/mol (13%). The reaction enthalpies moved by a mean of 0.1 kJ/mol (0.04%). That leaves out 1 whose repeat hadn't ended.", "products_less_reactants": {"enthalpy_at_298_K_kJ_per_mol": {"ωB97M-V": -37.9, "PBE0-D3(BJ)": -34.9, "r²SCAN-D4": -41.7, "ωB97M(2)": -37.2, "CCSD(T)": -36.7}, "agreement": "The 5 values agree on its sign. They span 7 kJ/mol, or 18% of ωB97M-V's.", "its_parts_kJ_per_mol": {"ωB97M-V electronic energy": -40.5, "spin–orbit shift": 0.0, "PBE0-D3(BJ) zero-point energy": 7.1, "heating to 298 K": -4.5}, "PBE0-D3(BJ)_entropy_at_298_K_J_per_mol_K": 27, "ωB97M-V_Gibbs_energy_at_1_bar_kJ_per_mol": {"298 K": -46, "500 K": -53, "700 K": -60}, "D3(BJ)_dispersion's_part_of_PBE0's_value_kJ_per_mol": 11.7}, "barrier": {"path": "One step, in the reactant's spin, in which one molecule of the co-reactant binds to the centre, and passes a hydrogen to the leaving ligand's donor atom. No other mechanism was searched, and one may be faster. Any complex of the two reactants isn't calculated here. Where a Lewis acid meets a base such as NH3 or H2O, the barrier from their complex can be higher by 100 kJ/mol or more.", "search": "It's the lowest found in 16 tries with the learned potential OrbMol-v2, refined in PBE0-D3(BJ). It was followed downhill to both sides in PBE0-D3(BJ) too.", "check_against_measurements": "This kind of step is unchecked, as the check had no such case. A check on 9 measured activation energies (of β-hydride elimination from alkyls of B, Al and Ga, and of the decay of SiH4, Si2H6 and GeH4) missed its marks, as only 5 gave a saddle in PBE0. With ωB97M-V added for such saddles, 9 of the same cases give one, and ωB97M-V is off by a mean of 10 kJ/mol (6.3%), and most on Si2H6, whose saddle lies under its products. Its changes between like molecules are 83% off, and too few are clear for a verdict.", "from_the_separate_reactants_to_the_saddle_without_tunnelling": {"enthalpy_at_298_K_kJ_per_mol": {"ωB97M-V": 77.1, "PBE0-D3(BJ)": 73.9, "r²SCAN-D4": 68.4, "ωB97M(2)": 79.4, "CCSD(T)": 81.4}, "agreement": "The 5 values agree on its sign. They span 13 kJ/mol, or 17% of ωB97M-V's.", "its_parts_kJ_per_mol": {"ωB97M-V electronic energy": 79.5, "spin–orbit shift": 0.0, "PBE0-D3(BJ) zero-point energy": 4.5, "heating to 298 K": -6.8}, "PBE0-D3(BJ)_entropy_at_298_K_J_per_mol_K": -165, "ωB97M-V_Gibbs_energy_at_1_bar_kJ_per_mol": {"298 K": 126, "500 K": 160, "700 K": 192}, "D3(BJ)_dispersion's_part_of_PBE0's_value_kJ_per_mol": -12.7}, "saddle_in_PBE0-D3(BJ)": {"imaginary_wavenumber_cm⁻¹": 526, "breaking": [{"bond": "O–H", "length_Å": 1.354, "order": 0.3}, {"bond": "Si–N", "length_Å": 1.884, "order": 0.6}], "forming": [{"bond": "N–H", "length_Å": 1.144, "order": 0.55}, {"bond": "Si–O", "length_Å": 2.194, "order": 0.25}], "moving_hydrogen's_intrinsic_charge_e": 0.34, "centre's_intrinsic_charge_e": 1.29, "atoms_Å": "Si 0.000 0.000 0.000; C 0.764 0.526 -1.632; H 0.261 1.416 -2.022; H 0.667 -0.259 -2.385; H 1.818 0.774 -1.508; C 0.988 -0.934 1.284; H 2.048 -0.715 1.158; H 0.725 -0.588 2.286; H 0.823 -2.011 1.230; C -1.244 -1.326 -0.600; H -1.867 -1.737 0.201; H -0.679 -2.165 -1.018; H -1.911 -0.973 -1.392; C -3.466 1.188 1.703; C -3.322 2.341 0.718; C -2.207 1.845 -0.185; N -1.271 1.180 0.734; C -2.028 0.724 1.924; H -3.957 1.471 2.633; H -4.052 0.385 1.248; H -3.007 3.251 1.235; H -4.239 2.561 0.171; H -1.688 2.639 -0.724; H -2.594 1.132 -0.918; H -1.959 -0.359 2.037; H -1.583 1.180 2.811; O 0.991 1.751 0.876; H -0.358 1.827 0.970; H 1.444 2.357 0.290"}}, "rates": {"method": "Transition-state theory for this one path, with no tunnelling or recrossing, for a free precursor molecule in 100 Pa of the co-reactant. It's capped where the step or its reverse would outrun the collisions of hard spheres 5 Å across. Where the two bind by over about 90 kJ/mol, most of the precursor can be held as their complex, and reacts more slowly than this. It's the forward rate alone, in the high-pressure limit, so a small molecule at a reactor's pressure can be far slower, and a surface far faster. The rates aren't checked against measurements, and an error of 10 kJ/mol changes one 8-fold at 300 °C. The methods share their entropies, whose error can be tenfold too, and isn't in the spread.", "200 °C": {"log10_of_the_rate_per_s": {"ωB97M-V": -7.1, "PBE0-D3(BJ)": -6.8, "r²SCAN-D4": -6.2, "ωB97M(2)": -7.4, "CCSD(T)": -7.6}, "spread_across_methods_in_powers_of_ten": 1.4, "in_ωB97M-V": {"set_by": "the saddle", "ΔH_kJ_per_mol": 77, "log10_of_the_prefactor_of_exp(−ΔH/RT)_per_s": 1.3}}, "300 °C": {"log10_of_the_rate_per_s": {"ωB97M-V": -5.6, "PBE0-D3(BJ)": -5.3, "r²SCAN-D4": -4.8, "ωB97M(2)": -5.8, "CCSD(T)": -6.0}, "spread_across_methods_in_powers_of_ten": 1.2, "in_ωB97M-V": {"set_by": "the saddle", "ΔH_kJ_per_mol": 77, "log10_of_the_prefactor_of_exp(−ΔH/RT)_per_s": 1.5}}, "400 °C": {"log10_of_the_rate_per_s": {"ωB97M-V": -4.4, "PBE0-D3(BJ)": -4.2, "r²SCAN-D4": -3.8, "ωB97M(2)": -4.6, "CCSD(T)": -4.8}, "spread_across_methods_in_powers_of_ten": 1.0, "in_ωB97M-V": {"set_by": "the saddle", "ΔH_kJ_per_mol": 78, "log10_of_the_prefactor_of_exp(−ΔH/RT)_per_s": 1.6}}}, "species": [{"species": "SiMe3(NC4H8)", "name": "trimethyl(pyrrolidino)silane", "formula": "C7H17NSi", "spin": "singlet", "starts_relaxed": {"by the learned potential": 24, "by DFT, until clearly higher": 2}, "in_PBE0-D3(BJ)": {"bonds_to_the_centre": [{"ligand": "Me", "count": 3, "distances_Å": {"Si–C": 1.87}, "bond_order": 0.88, "relaxed_force_constant_N_per_m": 287, "ligand's_intrinsic_charge_e": -0.3}, {"ligand": "NC4H8", "count": 1, "distances_Å": {"Si–N": 1.731}, "bond_order": 0.84, "relaxed_force_constant_N_per_m": 376, "ligand's_intrinsic_charge_e": -0.37}], "angles_degrees": {"C–Si–C": [109, 111], "C–Si–N": [108, 113]}, "centre's_charge_e": {"intrinsic": 1.29, "Bader": 2.93}, "dipole_moment_D": 0.27, "highest_filled_level_eV": -6.04, "orbital_gap_eV": 5.79, "zero_point_energy_kJ_per_mol": 604.6, "entropy_at_298_K_J_per_mol_K": 454, "strongest_harmonic_infrared_bands_[cm⁻¹,km/mol]": [[853, 161], [886, 111], [1111, 148], [1271, 113], [2939, 163]], "atoms_Å": "Si 0.000 0.000 0.000; C 0.933 1.010 -1.267; H 0.313 1.248 -2.134; H 1.801 0.453 -1.630; H 1.290 1.948 -0.837; C 1.117 -0.473 1.423; H 1.480 0.413 1.949; H 0.606 -1.112 2.146; H 1.984 -1.027 1.055; C -0.637 -1.566 -0.819; H -1.196 -2.181 -0.111; H 0.184 -2.173 -1.210; H -1.302 -1.331 -1.654; C -2.826 1.918 2.131; C -2.924 2.657 0.783; C -2.179 1.752 -0.205; N -1.277 0.985 0.630; C -2.042 0.640 1.811; H -2.281 2.520 2.859; H -3.804 1.693 2.559; H -2.436 3.630 0.844; H -3.956 2.827 0.473; H -1.632 2.314 -0.963; H -2.902 1.105 -0.730; H -2.747 -0.186 1.617; H -1.389 0.329 2.627"}}, {"species": "H2O", "name": "water", "formula": "H2O", "smiles": "O", "spin": "singlet"}, {"species": "SiMe3(OH)", "name": "hydroxytrimethylsilane", "formula": "C3H10OSi", "spin": "singlet", "starts_relaxed": {"by the learned potential": 24, "by DFT, until clearly higher": 1}, "in_PBE0-D3(BJ)": {"bonds_to_the_centre": [{"ligand": "Me", "count": 3, "distances_Å": {"Si–C": 1.87}, "bond_order": 0.85, "relaxed_force_constant_N_per_m": 286, "ligand's_intrinsic_charge_e": -0.32}, {"ligand": "OH", "count": 1, "distances_Å": {"Si–O": 1.661}, "bond_order": 0.79, "relaxed_force_constant_N_per_m": 433, "ligand's_intrinsic_charge_e": -0.47}], "angles_degrees": {"C–Si–C": [109, 111], "C–Si–O": [105, 110]}, "centre's_charge_e": {"intrinsic": 1.41, "Bader": 2.97}, "dipole_moment_D": 1.3, "highest_filled_level_eV": -7.99, "orbital_gap_eV": 7.66, "zero_point_energy_kJ_per_mol": 326.9, "entropy_at_298_K_J_per_mol_K": 370, "strongest_harmonic_infrared_bands_[cm⁻¹,km/mol]": [[743, 62], [858, 114], [888, 249], [929, 90], [1275, 119]], "atoms_Å": "Si 0.000 0.000 0.000; C 1.639 -0.864 0.254; H 2.250 -0.335 0.989; H 1.491 -1.885 0.611; H 2.212 -0.913 -0.675; C -0.991 0.028 1.575; H -0.461 0.569 2.361; H -1.182 -0.986 1.931; H -1.954 0.517 1.418; C 0.304 1.733 -0.632; H -0.638 2.258 -0.802; H 0.889 2.314 0.086; H 0.858 1.723 -1.574; O -0.938 -0.849 -1.076; H -0.595 -0.974 -1.959"}}, {"species": "pyrrolidine", "name": "pyrrolidine", "formula": "C4H9N", "smiles": "C1CCNC1", "spin": "singlet"}], "run_times": ["search over shapes, conformers and spins, with the learned potential OrbMol-v2, 4 runs (3 to 26 atoms): 13 to 28 s each on 4 vCPUs (AMD EPYC, Intel Xeon).", "PBE0-D3(BJ) relaxations and vibrations, in the DFT code (26 atoms): 102 s on 8 vCPUs (AMD EPYC).", "single points in four functionals, with PBE0's charges and bond orders, in the DFT code (26 atoms): 89 s on 8 vCPUs (AMD EPYC).", "PBE0-D3(BJ) relaxations and vibrations, in the DFT code, 3 runs (3 to 15 atoms): 7 to 35 s each on 4 vCPUs (AMD EPYC).", "single points in four functionals, with PBE0's charges and bond orders, in the DFT code, 3 runs (3 to 15 atoms): 13 to 58 s each on 4 vCPUs (AMD EPYC).", "CCSD(T) in a triple-zeta basis, and MP2 in a quadruple-zeta one, in the DFT code (26 atoms): 391 s on 32 vCPUs (AMD EPYC).", "CCSD(T) in a triple-zeta basis, and MP2 in a quadruple-zeta one, in the DFT code (3 atoms): 3 s on 4 vCPUs (AMD EPYC).", "CCSD(T) in a triple-zeta basis, and MP2 in a quadruple-zeta one, in the DFT code, 2 runs (14 to 15 atoms): 22 to 36 s each on 16 vCPUs (AMD EPYC).", "search for the saddle point, with the learned potential OrbMol-v2 (29 atoms): 923 s on 4 vCPUs (AMD EPYC).", "PBE0-D3(BJ) saddle search and vibrations, in the DFT code (29 atoms): 233 s on 16 vCPUs (AMD EPYC).", "single points in four functionals, with PBE0's charges and bond orders, in the DFT code (29 atoms): 87 s on 16 vCPUs (AMD EPYC).", "CCSD(T) in a triple-zeta basis, and MP2 in a quadruple-zeta one, in the DFT code (29 atoms): 28 s on one H200."]}